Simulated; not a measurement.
{"material": "amorphous MgSnO₃ on Ge", "family": "amorphous insulators on silicon, germanium and other cubic channels", "design": {"channel": "Ge", "host": "Sn", "guest": "Mg", "share": 0.5, "nitrogen": 0}, "what": "one periodic stack of amorphous MgSnO₃ and Ge(001), with two interfaces", "formula": "Mg29Sn29Ge88O103", "method": "A stack is periodic, with two abrupt interfaces on Ge(001), and has no native oxide, interlayer, hydrogen or fixed charge. The insulator has just enough extra anions to take the electrons of the faces' cut bonds. The insulator was melted and quenched between the faces by the learned potential PET-MAD, with every mass set to 25 u, under restraints that keep the channel whole, its back bonds free of anions, the anions apart and the film unpolarised. Then r²SCAN relaxed it for up to about eight steps at one k-point, with the channel's inner planes held, and lined up the two sides by the potentials at their atoms. The insulator's edges are medians over 6 cells of the glass alone, which PET-MAD quenched and r²SCAN relaxed. They are from PBE0 with 1/ε∞ of exact exchange, in one snapshot of PET-MAD's zero-point and 300 K vibrations. The channel's edges are HSE06's at r²SCAN's lattice, with the valence edge raised as spin–orbit coupling raises r²SCAN's. The code is our DFT code, but for the channel's lattice and spin–orbit shift and the glass's ε∞, which are VASP's.", "check_against_measurements": {"summary": "This method failed its check, against internal photoemission from one group on 12 channels and photoemission from seven groups on silicon. Between channels, a change in the insulator's conduction edge over the channel's valence edge was 0.68 eV off (root mean square), where 0.5 was allowed and predicting no change gives 0.70. A change of insulator was 0.69 eV off for electrons, against 0.64, and 0.87 for holes, against 0.92. Without silica, both were about twice as far off as predicting no change. Against internal photoemission, the conduction edges of insulators other than silica lay 0.5 eV too low on silicon, on average, and 0.5 eV too high on germanium. Barriers for holes were 0.7 eV too high on average, and Al₂O₃'s and HfO₂'s on silicon 0.9 to 2.3 eV too high. Nine of the alloy channels weren't compared, SiGe among them. The channel's gap, which the barrier for electrons subtracts, is unchecked, as are the density, the permittivity and the bonds.", "properties": {}}, "caveats": ["The potential feels no long-range field, and it sets where the ions near the interface end up, and so the interface's dipole. Melting eight pairs again in r²SCAN moved their mean barriers by up to 0.7 eV, and the standard errors leave that out.", "A stack has a gap if r²SCAN gives it over 0.3 eV at its one k-point. The others are averaged in, and the mean is unsound if they are the majority.", "By our own rule, a cell is partly crystallised if its cations' strongest Bragg peak is over half a perfect crystal's. Glassy ones have 0.15 to 0.4 of it, and some lie between.", "The hybrid's gaps of these glasses can miss those of real films by about 2 eV either way. Silica's is 9.9 eV against a measured 8.9 (Afanas'ev and Stesmans, 2000)."], "this_stack": {"electron_barrier_ev": -0.266, "hole_barrier_ev": 3.647, "r2scan_gap_at_one_k_point_ev": 0.409}, "mean_of_all_stacks": {"electron_barrier_ev": null, "hole_barrier_ev": null, "percent_with_a_gap": 30.0}, "partly_crystallised": false, "strongest_bragg_peak_of_the_cations": 0.21, "mean_atom_of_the_channel_faces": {"bonds_to_insulator_anions": 2.0, "bonds_to_insulator_cations": 0.125, "bonds_along_the_face": 0.0, "share_with_under_four_bonds": 0.0}, "largest_force_left_ev_angstrom": 0.303, "quench_ps": 14.4, "structure_from_learned_potential": {"lattice_angstrom": [[11.361, 0.0, 0.0], [0.0, 11.361, 0.0], [0.0, 0.0, 32.261]], "sites_fractional": [["Ge", 0.0327, 0.0125, 0.4482], ["Ge", 0.229, 0.2423, 0.4439], ["Ge", 0.9893, 0.4719, 0.4415], ["Ge", 0.2895, 0.7751, 0.4413], ["Ge", 0.4936, 0.9992, 0.4476], ["Ge", 0.7798, 0.2782, 0.4358], ["Ge", 0.535, 0.5238, 0.433], ["Ge", 0.7371, 0.7472, 0.4374], ["Ge", 0.1237, 0.3697, 0.3945], ["Ge", 0.3803, 0.1355, 0.4016], ["Ge", 0.1377, 0.8792, 0.3997], ["Ge", 0.3829, 0.631, 0.3952], ["Ge", 0.6423, 0.3843, 0.391], ["Ge", 0.8912, 0.1237, 0.3996], ["Ge", 0.6249, 0.8902, 0.3969], ["Ge", 0.8868, 0.6291, 0.3995], ["Ge", 0.0017, 0.2469, 0.3512], ["Ge", 0.2569, 0.0075, 0.3546], ["Ge", 0.0088, 0.7558, 0.355], ["Ge", 0.252, 0.5024, 0.3539], ["Ge", 0.5044, 0.2538, 0.354], ["Ge", 0.757, 0.0075, 0.3542], ["Ge", 0.5051, 0.7574, 0.352], ["Ge", 0.7634, 0.512, 0.3506], ["Ge", 0.125, 0.125, 0.3081], ["Ge", 0.375, 0.375, 0.3081], ["Ge", 0.125, 0.625, 0.3081], ["Ge", 0.375, 0.875, 0.3081], ["Ge", 0.625, 0.125, 0.3081], ["Ge", 0.875, 0.375, 0.3081], ["Ge", 0.625, 0.625, 0.3081], ["Ge", 0.875, 0.875, 0.3081], ["Ge", 0.0, 0.0, 0.2641], ["Ge", 0.25, 0.25, 0.2641], ["Ge", 0.0, 0.5, 0.2641], ["Ge", 0.25, 0.75, 0.2641], ["Ge", 0.5, 0.0, 0.2641], ["Ge", 0.75, 0.25, 0.2641], ["Ge", 0.5, 0.5, 0.2641], ["Ge", 0.75, 0.75, 0.2641], ["Ge", 0.125, 0.375, 0.2201], ["Ge", 0.375, 0.125, 0.2201], ["Ge", 0.125, 0.875, 0.2201], ["Ge", 0.375, 0.625, 0.2201], ["Ge", 0.625, 0.375, 0.2201], ["Ge", 0.875, 0.125, 0.2201], ["Ge", 0.625, 0.875, 0.2201], ["Ge", 0.875, 0.625, 0.2201], ["Ge", 0.0, 0.25, 0.1761], ["Ge", 0.25, 0.0, 0.1761], ["Ge", 0.0, 0.75, 0.1761], ["Ge", 0.25, 0.5, 0.1761], ["Ge", 0.5, 0.25, 0.1761], ["Ge", 0.75, 0.0, 0.1761], ["Ge", 0.5, 0.75, 0.1761], ["Ge", 0.75, 0.5, 0.1761], ["Ge", 0.125, 0.125, 0.1321], ["Ge", 0.375, 0.375, 0.1321], ["Ge", 0.125, 0.625, 0.1321], ["Ge", 0.375, 0.875, 0.1321], ["Ge", 0.625, 0.125, 0.1321], ["Ge", 0.875, 0.375, 0.1321], ["Ge", 0.625, 0.625, 0.1321], ["Ge", 0.875, 0.875, 0.1321], ["Ge", 0.9998, 0.9982, 0.0847], ["Ge", 0.2519, 0.2474, 0.0843], ["Ge", 0.0074, 0.4965, 0.0871], ["Ge", 0.2557, 0.7446, 0.0871], ["Ge", 0.4968, 0.0043, 0.0877], ["Ge", 0.7521, 0.2419, 0.0864], ["Ge", 0.4994, 0.5056, 0.0882], ["Ge", 0.7554, 0.7457, 0.0857], ["Ge", 0.1166, 0.3628, 0.0398], ["Ge", 0.3808, 0.1277, 0.0379], ["Ge", 0.1364, 0.8751, 0.0422], ["Ge", 0.36, 0.6042, 0.0406], ["Ge", 0.627, 0.3776, 0.0471], ["Ge", 0.8648, 0.1086, 0.0385], ["Ge", 0.6146, 0.8693, 0.0474], ["Ge", 0.8936, 0.6214, 0.0408], ["Ge", 0.9788, 0.2453, 0.9945], ["Ge", 0.2738, 0.9813, 0.9937], ["Ge", 0.0554, 0.7204, 0.9963], ["Ge", 0.2294, 0.467, 0.9839], ["Ge", 0.4792, 0.2922, 0.9983], ["Ge", 0.7197, 0.9847, 0.9965], ["Ge", 0.4757, 0.7584, 0.0034], ["Ge", 0.7849, 0.4659, 0.004], ["Mg", 0.9088, 0.1779, 0.7665], ["Mg", 0.6504, 0.1659, 0.7799], ["Sn", 0.9987, 0.4658, 0.731], ["Sn", 0.0526, 0.0188, 0.6743], ["Mg", 0.2305, 0.541, 0.7752], ["O", 0.6747, 0.7488, 0.58], ["O", 0.557, 0.3224, 0.7757], ["O", 0.7444, 0.4803, 0.8208], ["O", 0.2121, 0.4598, 0.8337], ["Mg", 0.5378, 0.8224, 0.6215], ["O", 0.3043, 0.5144, 0.544], ["O", 0.1835, 0.6284, 0.9806], ["O", 0.5817, 0.4017, 0.677], ["Sn", 0.4904, 0.4585, 0.5318], ["Mg", 0.0986, 0.3137, 0.91], ["O", 0.5481, 0.708, 0.959], ["O", 0.3601, 0.2782, 0.6943], ["O", 0.4067, 0.518, 0.748], ["Mg", 0.547, 0.9612, 0.8457], ["Mg", 0.6028, 0.467, 0.9261], ["O", 0.3839, 0.8709, 0.9781], ["O", 0.9688, 0.2811, 0.6081], ["Mg", 0.6435, 0.6944, 0.5189], ["O", 0.9945, 0.954, 0.4971], ["O", 0.5644, 0.307, 0.9519], ["Sn", 0.5824, 0.423, 0.831], ["O", 0.524, 0.8405, 0.7999], ["Sn", 0.8427, 0.1661, 0.5876], ["O", 0.2084, 0.3751, 0.7531], ["Mg", 0.332, 0.1905, 0.5541], ["O", 0.0934, 0.4095, 0.6793], ["Sn", 0.3772, 0.1597, 0.847], ["Mg", 0.1529, 0.0532, 0.8913], ["O", 0.4818, 0.6392, 0.5208], ["Sn", 0.4931, 0.6889, 0.8958], ["O", 0.8121, 0.4853, 0.6039], ["O", 0.2557, 0.924, 0.7763], ["O", 0.2578, 0.3057, 0.4922], ["O", 0.0129, 0.9539, 0.8729], ["O", 0.8863, 0.6036, 0.7253], ["Sn", 0.2331, 0.7802, 0.733], ["Sn", 0.415, 0.1013, 0.6648], ["Sn", 0.6331, 0.1667, 0.5229], ["Mg", 0.867, 0.0669, 0.8467], ["O", 0.6941, 0.1835, 0.4657], ["O", 0.9248, 0.6039, 0.8814], ["Sn", 0.4348, 0.3701, 0.6408], ["O", 0.6785, 0.5258, 0.5373], ["Sn", 0.0854, 0.9311, 0.5632], ["O", 0.6371, 0.6312, 0.4541], ["O", 0.8986, 1.0, 0.7833], ["Sn", 0.6651, 0.5775, 0.5995], ["O", 0.7418, 0.0433, 0.5529], ["Sn", 0.4414, 0.9591, 0.7595], ["O", 0.2304, 0.7421, 0.6717], ["Mg", 0.2098, 0.6844, 0.9224], ["O", 0.243, 0.7178, 0.488], ["Sn", 0.3252, 0.6951, 0.5427], ["O", 0.8161, 0.7412, 0.8085], ["Mg", 0.5078, 0.5604, 0.6952], ["O", 0.5046, 0.5874, 0.8275], ["Sn", 0.7195, 0.0318, 0.6879], ["Mg", 0.832, 0.4334, 0.5423], ["O", 0.4099, 0.2132, 0.6156], ["O", 0.1267, 0.7011, 0.867], ["O", 0.756, 0.8, 0.4885], ["O", 0.6487, 0.6109, 0.8927], ["Mg", 0.1168, 0.1794, 0.597], ["O", 0.5492, 0.8624, 0.8944], ["O", 0.42, 0.951, 0.6358], ["O", 0.6135, 0.646, 0.6538], ["O", 0.7842, 0.0975, 0.9011], ["O", 0.0562, 0.7744, 0.944], ["O", 0.8692, 0.7274, 0.6523], ["O", 0.0582, 0.1156, 0.7288], ["Sn", 0.0794, 0.9874, 0.7751], ["Mg", 0.2807, 0.8465, 0.6257], ["O", 0.1682, 0.7662, 0.5651], ["Sn", 0.0583, 0.5362, 0.8526], ["Sn", 0.9736, 0.7891, 0.889], ["O", 0.3971, 0.8789, 0.458], ["O", 0.6428, 0.988, 0.746], ["Mg", 0.771, 0.632, 0.8531], ["O", 0.3649, 0.5146, 0.6603], ["Mg", 0.8278, 0.3437, 0.8441], ["O", 0.795, 0.2023, 0.8128], ["O", 0.3981, 0.756, 0.5931], ["O", 0.3029, 0.996, 0.859], ["O", 0.4962, 0.0811, 0.8027], ["O", 0.0072, 0.4875, 0.5585], ["O", 0.0475, 0.201, 0.9489], ["Sn", 0.1589, 0.4191, 0.5304], ["O", 0.878, 0.3597, 0.9783], ["O", 0.6146, 0.653, 0.7344], ["O", 0.716, 0.9693, 0.8385], ["O", 0.3025, 0.2168, 0.7928], ["O", 0.8807, 0.0031, 0.6596], ["O", 0.7651, 0.2744, 0.5464], ["O", 0.3581, 0.3743, 0.9771], ["O", 0.4921, 0.4259, 0.4716], ["Mg", 0.8104, 0.8428, 0.6139], ["O", 0.1876, 0.4564, 0.9274], ["O", 0.7249, 0.5389, 0.9624], ["O", 0.493, 0.2707, 0.5368], ["O", 0.9324, 0.8247, 0.567], ["Mg", 0.721, 0.7039, 0.9425], ["O", 0.0232, 0.5628, 0.7922], ["O", 0.9847, 0.0736, 0.5769], ["O", 0.5245, 0.4606, 0.5943], ["O", 0.218, 0.2325, 0.8728], ["O", 0.353, 0.0501, 0.7184], ["Sn", 0.9469, 0.713, 0.7689], ["O", 0.525, 0.0405, 0.499], ["Sn", 0.7513, 0.8942, 0.7856], ["O", 0.2951, 0.6972, 0.7888], ["O", 0.577, 0.1433, 0.6864], ["O", 0.5046, 0.1007, 0.8875], ["Mg", 0.204, 0.5647, 0.6691], ["O", 0.6739, 0.3405, 0.8818], ["O", 0.1325, 0.127, 0.4604], ["Mg", 0.1721, 0.2572, 0.7016], ["Mg", 0.2453, 0.8143, 0.8351], ["Mg", 0.7203, 0.9292, 0.9052], ["Mg", 0.3889, 0.9328, 0.9135], ["O", 0.0791, 0.8786, 0.7153], ["Mg", 0.0437, 0.7516, 0.6629], ["Sn", 0.4773, 0.6789, 0.7756], ["O", 0.2074, 0.3038, 0.5724], ["Sn", 0.7411, 0.7145, 0.6942], ["O", 0.0067, 0.3616, 0.8585], ["O", 0.2471, 0.0137, 0.9416], ["Sn", 0.9689, 0.4437, 0.6307], ["O", 0.7729, 0.1808, 0.725], ["O", 0.6254, 0.0752, 0.9667], ["O", 0.4385, 0.3328, 0.8516], ["O", 0.3339, 0.7672, 0.8913], ["O", 0.0628, 0.5971, 0.6305], ["O", 0.767, 0.8727, 0.9632], ["Sn", 0.1395, 0.292, 0.8114], ["O", 0.9908, 0.3314, 0.7701], ["O", 0.6758, 0.8792, 0.659], ["O", 0.0644, 0.13, 0.8141], ["O", 0.0877, 0.5068, 0.481], ["O", 0.4155, 0.7982, 0.7281], ["Sn", 0.3894, 0.3356, 0.7538], ["O", 0.7376, 0.1815, 0.6361], ["O", 0.0701, 0.8142, 0.7934], ["O", 0.2167, 0.0486, 0.5636], ["O", 0.8721, 0.3826, 0.4662], ["Sn", 0.642, 0.1857, 0.9155], ["Mg", 0.8405, 0.9133, 0.5231], ["Sn", 0.7196, 0.2978, 0.6822], ["O", 0.8262, 0.8257, 0.7331], ["Mg", 0.324, 0.422, 0.8859], ["O", 0.4341, 0.529, 0.9104], ["O", 0.1339, 0.6122, 0.7265], ["O", 0.1646, 0.142, 0.6546], ["Mg", 0.0258, 0.6646, 0.5742], ["O", 0.8029, 0.7844, 0.8924], ["O", 0.1014, 0.9011, 0.6291], ["O", 0.8652, 0.3999, 0.6845]]}, "structure_after_r2scan": {"lattice_angstrom": [[11.361, 0.0, 0.0], [0.0, 11.361, 0.0], [0.0, 0.0, 32.261]], "sites_fractional": [["Ge", 0.0176, 0.0078, 0.4475], ["Ge", 0.2158, 0.2341, 0.4439], ["Ge", 0.976, 0.4681, 0.4398], ["Ge", 0.2759, 0.7728, 0.4393], ["Ge", 0.4801, 0.9896, 0.4447], ["Ge", 0.7688, 0.2765, 0.4349], ["Ge", 0.5204, 0.5173, 0.4296], ["Ge", 0.7216, 0.7386, 0.4359], ["Ge", 0.1139, 0.365, 0.3946], ["Ge", 0.3719, 0.1334, 0.4019], ["Ge", 0.1274, 0.8782, 0.3989], ["Ge", 0.3704, 0.6278, 0.3945], ["Ge", 0.6353, 0.3825, 0.3895], ["Ge", 0.8813, 0.1221, 0.3997], ["Ge", 0.6173, 0.8857, 0.396], ["Ge", 0.8783, 0.6283, 0.3999], ["Ge", 0.9966, 0.2414, 0.3505], ["Ge", 0.2517, 0.0054, 0.3541], ["Ge", 0.0034, 0.7521, 0.354], ["Ge", 0.2453, 0.497, 0.353], ["Ge", 0.4996, 0.2495, 0.3533], ["Ge", 0.7517, 0.0031, 0.3534], ["Ge", 0.4986, 0.7523, 0.3515], ["Ge", 0.7601, 0.5094, 0.35], ["Ge", 0.125, 0.125, 0.3081], ["Ge", 0.375, 0.375, 0.3081], ["Ge", 0.125, 0.625, 0.3081], ["Ge", 0.375, 0.875, 0.3081], ["Ge", 0.625, 0.125, 0.3081], ["Ge", 0.875, 0.375, 0.3081], ["Ge", 0.625, 0.625, 0.3081], ["Ge", 0.875, 0.875, 0.3081], ["Ge", 0.0, 0.0, 0.2641], ["Ge", 0.25, 0.25, 0.2641], ["Ge", 0.0, 0.5, 0.2641], ["Ge", 0.25, 0.75, 0.2641], ["Ge", 0.5, 0.0, 0.2641], ["Ge", 0.75, 0.25, 0.2641], ["Ge", 0.5, 0.5, 0.2641], ["Ge", 0.75, 0.75, 0.2641], ["Ge", 0.125, 0.375, 0.2201], ["Ge", 0.375, 0.125, 0.2201], ["Ge", 0.125, 0.875, 0.2201], ["Ge", 0.375, 0.625, 0.2201], ["Ge", 0.625, 0.375, 0.2201], ["Ge", 0.875, 0.125, 0.2201], ["Ge", 0.625, 0.875, 0.2201], ["Ge", 0.875, 0.625, 0.2201], ["Ge", 0.0, 0.25, 0.1761], ["Ge", 0.25, 0.0, 0.1761], ["Ge", 0.0, 0.75, 0.1761], ["Ge", 0.25, 0.5, 0.1761], ["Ge", 0.5, 0.25, 0.1761], ["Ge", 0.75, 0.0, 0.1761], ["Ge", 0.5, 0.75, 0.1761], ["Ge", 0.75, 0.5, 0.1761], ["Ge", 0.125, 0.125, 0.1321], ["Ge", 0.375, 0.375, 0.1321], ["Ge", 0.125, 0.625, 0.1321], ["Ge", 0.375, 0.875, 0.1321], ["Ge", 0.625, 0.125, 0.1321], ["Ge", 0.875, 0.375, 0.1321], ["Ge", 0.625, 0.625, 0.1321], ["Ge", 0.875, 0.875, 0.1321], ["Ge", 0.9975, 0.9971, 0.0845], ["Ge", 0.2491, 0.2464, 0.0873], ["Ge", 0.0005, 0.4986, 0.0893], ["Ge", 0.248, 0.7536, 0.0896], ["Ge", 0.4938, 0.0069, 0.0879], ["Ge", 0.7508, 0.2416, 0.0865], ["Ge", 0.5049, 0.5006, 0.0898], ["Ge", 0.7536, 0.7488, 0.0862], ["Ge", 0.1114, 0.3627, 0.0463], ["Ge", 0.3723, 0.1297, 0.0385], ["Ge", 0.1282, 0.869, 0.0403], ["Ge", 0.3756, 0.627, 0.0499], ["Ge", 0.6249, 0.3741, 0.0457], ["Ge", 0.8626, 0.1091, 0.0378], ["Ge", 0.6166, 0.8765, 0.0475], ["Ge", 0.8854, 0.6193, 0.0413], ["Ge", 0.9763, 0.2542, 0.9983], ["Ge", 0.2652, 0.9818, 0.9953], ["Ge", 0.0517, 0.7026, 0.9972], ["Ge", 0.2518, 0.491, 0.0141], ["Ge", 0.4691, 0.2954, 0.9996], ["Ge", 0.7112, 0.9922, 0.9943], ["Ge", 0.4754, 0.7687, 0.0053], ["Ge", 0.7753, 0.4697, 0.0029], ["Mg", 0.8604, 0.161, 0.7567], ["Mg", 0.6035, 0.1437, 0.7703], ["Sn", 0.9868, 0.4473, 0.737], ["Sn", 0.0074, 0.0036, 0.6678], ["Mg", 0.2132, 0.5185, 0.7741], ["O", 0.634, 0.74, 0.5772], ["O", 0.5149, 0.2982, 0.769], ["O", 0.7141, 0.4672, 0.8158], ["O", 0.1837, 0.4261, 0.8238], ["Mg", 0.4937, 0.8122, 0.6166], ["O", 0.2755, 0.5074, 0.5406], ["O", 0.1721, 0.6003, 0.982], ["O", 0.519, 0.3769, 0.6709], ["Sn", 0.4589, 0.4519, 0.5265], ["Mg", 0.0805, 0.294, 0.9065], ["O", 0.5316, 0.6978, 0.9613], ["O", 0.3065, 0.261, 0.6881], ["O", 0.3649, 0.4903, 0.7432], ["Mg", 0.5035, 0.9434, 0.8445], ["Mg", 0.5872, 0.457, 0.923], ["O", 0.3835, 0.879, 0.9807], ["O", 0.9342, 0.2776, 0.6052], ["Mg", 0.6107, 0.6888, 0.5144], ["O", 0.9701, 0.9552, 0.4974], ["O", 0.5315, 0.3059, 0.949], ["Sn", 0.5578, 0.3946, 0.8237], ["O", 0.4995, 0.8188, 0.7959], ["Sn", 0.8117, 0.1595, 0.5841], ["O", 0.1548, 0.345, 0.7487], ["Mg", 0.2959, 0.1843, 0.5475], ["O", 0.0369, 0.3892, 0.6793], ["Sn", 0.3513, 0.1457, 0.844], ["Mg", 0.1472, 0.0256, 0.8899], ["O", 0.4482, 0.6343, 0.5167], ["Sn", 0.4638, 0.6869, 0.901], ["O", 0.786, 0.4956, 0.5953], ["O", 0.209, 0.9065, 0.7754], ["O", 0.2347, 0.2881, 0.4954], ["O", 0.0524, 0.8956, 0.8676], ["O", 0.8688, 0.5738, 0.7211], ["Sn", 0.1823, 0.7567, 0.7356], ["Sn", 0.3563, 0.0875, 0.6607], ["Sn", 0.6068, 0.1646, 0.5191], ["Mg", 0.8035, 0.0668, 0.8367], ["O", 0.6767, 0.1853, 0.464], ["O", 0.901, 0.5816, 0.878], ["Sn", 0.3785, 0.3569, 0.6307], ["O", 0.6416, 0.516, 0.5327], ["Sn", 0.0513, 0.9208, 0.5611], ["O", 0.6188, 0.6249, 0.4525], ["O", 0.8492, 0.9802, 0.7794], ["Sn", 0.6275, 0.5665, 0.5942], ["O", 0.7178, 0.0398, 0.548], ["Sn", 0.3957, 0.9386, 0.757], ["O", 0.1782, 0.7219, 0.6735], ["Mg", 0.2095, 0.6202, 0.9198], ["O", 0.2135, 0.732, 0.4864], ["Sn", 0.2913, 0.687, 0.5392], ["O", 0.7671, 0.7235, 0.8087], ["Mg", 0.4601, 0.5365, 0.6896], ["O", 0.4684, 0.5499, 0.8215], ["Sn", 0.6718, 0.0148, 0.6821], ["Mg", 0.8064, 0.43, 0.5356], ["O", 0.3691, 0.1944, 0.6099], ["O", 0.1135, 0.6665, 0.8654], ["O", 0.733, 0.7907, 0.4875], ["O", 0.6159, 0.6064, 0.892], ["Mg", 0.0861, 0.1734, 0.5951], ["O", 0.5267, 0.8541, 0.8953], ["O", 0.3689, 0.932, 0.6352], ["O", 0.571, 0.6214, 0.6496], ["O", 0.7526, 0.0872, 0.8951], ["O", 0.034, 0.743, 0.9454], ["O", 0.8228, 0.7108, 0.65], ["O", 0.0042, 0.104, 0.722], ["Sn", 0.0289, 0.9644, 0.7687], ["Mg", 0.2359, 0.8175, 0.6259], ["O", 0.133, 0.7534, 0.564], ["Sn", 0.0423, 0.5048, 0.8547], ["Sn", 0.9662, 0.754, 0.8883], ["O", 0.3912, 0.8658, 0.4569], ["O", 0.599, 0.9695, 0.7407], ["Mg", 0.7436, 0.6099, 0.8532], ["O", 0.3137, 0.4979, 0.6546], ["Mg", 0.8205, 0.336, 0.8249], ["O", 0.742, 0.1947, 0.8036], ["O", 0.358, 0.7364, 0.5921], ["O", 0.2998, 0.9749, 0.8579], ["O", 0.4595, 0.0595, 0.7992], ["O", 0.9787, 0.4829, 0.5495], ["O", 0.0425, 0.2041, 0.9536], ["Sn", 0.1316, 0.4117, 0.5287], ["O", 0.8732, 0.3639, 0.9811], ["O", 0.5671, 0.6312, 0.7294], ["O", 0.6739, 0.9516, 0.8352], ["O", 0.2704, 0.2014, 0.7901], ["O", 0.8341, 0.9727, 0.6582], ["O", 0.7343, 0.2729, 0.5453], ["O", 0.3498, 0.3947, 0.987], ["O", 0.4654, 0.4188, 0.4668], ["Mg", 0.773, 0.8293, 0.6103], ["O", 0.1461, 0.454, 0.9042], ["O", 0.7113, 0.5319, 0.9595], ["O", 0.4651, 0.2644, 0.5334], ["O", 0.897, 0.8155, 0.5646], ["Mg", 0.7041, 0.6999, 0.941], ["O", 0.9762, 0.5375, 0.7952], ["O", 0.9521, 0.0586, 0.5853], ["O", 0.4842, 0.4513, 0.5895], ["O", 0.1854, 0.1953, 0.8685], ["O", 0.3166, 0.0434, 0.7182], ["Sn", 0.8907, 0.6794, 0.7692], ["O", 0.5067, 0.0336, 0.4965], ["Sn", 0.6974, 0.8705, 0.7822], ["O", 0.2643, 0.6783, 0.7905], ["O", 0.5278, 0.1244, 0.6787], ["O", 0.4791, 0.0927, 0.8866], ["Mg", 0.1565, 0.5469, 0.6676], ["O", 0.6418, 0.3325, 0.8789], ["O", 0.1227, 0.116, 0.4601], ["Mg", 0.1226, 0.2368, 0.6974], ["Mg", 0.2038, 0.8067, 0.8408], ["Mg", 0.6999, 0.9168, 0.8993], ["Mg", 0.3705, 0.9254, 0.9158], ["O", 0.0388, 0.8736, 0.7111], ["Mg", 0.9955, 0.7361, 0.6614], ["Sn", 0.4403, 0.6574, 0.7736], ["O", 0.1821, 0.3041, 0.5747], ["Sn", 0.6886, 0.7012, 0.6887], ["O", 0.9803, 0.3292, 0.8542], ["O", 0.2356, 0.0113, 0.943], ["Sn", 0.9118, 0.4331, 0.6337], ["O", 0.722, 0.1625, 0.7181], ["O", 0.6198, 0.0985, 0.9703], ["O", 0.4128, 0.3147, 0.8493], ["O", 0.3047, 0.7626, 0.8979], ["O", 0.0165, 0.5797, 0.6297], ["O", 0.7361, 0.8767, 0.9596], ["Sn", 0.1029, 0.2617, 0.8086], ["O", 0.9369, 0.3119, 0.7719], ["O", 0.6266, 0.8585, 0.6563], ["O", 0.0213, 0.1041, 0.8081], ["O", 0.0877, 0.496, 0.4756], ["O", 0.3672, 0.7793, 0.7279], ["Sn", 0.347, 0.3103, 0.7467], ["O", 0.6997, 0.1559, 0.6311], ["O", 0.0272, 0.7821, 0.782], ["O", 0.1755, 0.0463, 0.5598], ["O", 0.858, 0.3814, 0.4668], ["Sn", 0.6145, 0.1809, 0.9129], ["Mg", 0.8127, 0.9079, 0.5199], ["Sn", 0.6574, 0.2748, 0.6747], ["O", 0.7752, 0.7918, 0.7325], ["Mg", 0.3011, 0.4276, 0.8725], ["O", 0.382, 0.5347, 0.91], ["O", 0.1147, 0.58, 0.7291], ["O", 0.1359, 0.1191, 0.6517], ["Mg", 0.9886, 0.6498, 0.572], ["O", 0.7954, 0.7748, 0.8925], ["O", 0.0621, 0.8807, 0.6265], ["O", 0.7897, 0.3857, 0.676]]}, "definitions": "The barrier for holes is the channel's valence edge less the insulator's, and that for electrons is the insulator's conduction edge less the channel's. By our own rule, the glass's valence edge passes over one filled level for every 20 anions, which in oxides usually puts it 0.2 to 0.7 eV under the highest, and with nitrogen can put it further. Its conduction edge passes over up to as many empty levels that are spread over fewer than ten atoms.", "notes_on_the_results": {"why_null": "Most of this design's stacks have no gap, so charge can cross their interfaces and pin the line-up. The mean barriers are left null, as are those of each stack with no gap."}, "run_times": ["r²SCAN and HSE06 on the channel's crystal in our DFT code (8 atoms): 44 s on 16 vCPUs (Intel Xeon).", "melt, quench and vibrations of the glass with PET-MAD, 6 runs (120 atoms): 2,056 to 3,907 s each on 4 vCPUs (AMD EPYC).", "r²SCAN relaxation of the glass in our DFT code, 6 runs (120 atoms): 142 to 683 s each on 16 vCPUs (AMD EPYC, Intel Xeon).", "levels of the glass in our DFT code, once with HSE06 and twice with dielectric-dependent PBE0, 6 runs (120 atoms): 348 to 706 s each on 16 vCPUs (AMD EPYC, Intel Xeon).", "melt and quench of the insulator on the channel with PET-MAD, 10 runs (249 atoms): 599 to 1,864 s each on 16 vCPUs (AMD EPYC, Intel Xeon).", "r²SCAN relaxation of the stack in our DFT code, 10 runs (249 atoms): 312 to 778 s each on 16 vCPUs (AMD EPYC, Intel Xeon)."]}